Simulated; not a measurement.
{"series": "Capture at the (-2/-3) level of Pt on a cation's site, in several hosts", "what_changes": "the host", "about": "These values are gathered from the members' own records, and the series may have further members that aren't given here. A pair of members is compared in the methods that have both. The methods disagree on it if two put it in opposite orders, each by more than any stated margin, and it's otherwise too close to tell if one is within that margin. Signs are counted likewise. A percentage is null where the mean size is within the margin. Agreement between methods doesn't show that they're right.", "quantities": [{"quantity": "the level above the valence band, in eV", "methods_and_checks": ["DFT, in supercells of 120 to 224 sites, with the screened hybrid HSE06, r²SCAN with 1/ε∞ of exact exchange (DD-r²SCAN), the middle-range hybrid HISS and plain r²SCAN. Each has its own band edges and its own curves, along the line between the two charges' minima. A small v is a vacancy. HSE06's levels passed their lab check, missing 55 measured ones, mostly in Si, Ge and GaN, by 0.13 eV on average (10% of the gap), while HISS's and r²SCAN's failed it. HSE06's differences within a host missed by 0.14 eV, nearly their own mean size, its only three in oxides were about 0.4 eV too shallow, and no gate oxide or silicon nitride was checked."], "members": [{"member": "Pt_Ga in zinc-blende GaP", "HSE06": 2.07, "DD-r²SCAN": 2.1, "HISS": 2.4, "r²SCAN": 1.76}, {"member": "Pt_Zr in monoclinic ZrO₂", "note": "-3 is never the stable charge. It's outside the gap in r²SCAN.", "HSE06": 5.04, "DD-r²SCAN": 5.39, "HISS": 5.79, "r²SCAN": 4.23}, {"member": "Pt_Al in wurtzite AlN", "note": "Its own record has further notes.", "HSE06": 4.28, "DD-r²SCAN": 4.83, "HISS": 4.92, "r²SCAN": 3.71}, {"member": "Pt_Si in β-Si₃N₄", "note": "Its own record has further notes.", "HSE06": 3.67, "DD-r²SCAN": 4.21, "HISS": 4.32, "r²SCAN": 3.0}, {"member": "Pt_Al in α-Al₂O₃", "note": "-2 is never the stable charge.", "HSE06": 6.08, "DD-r²SCAN": 7.35, "HISS": 7.0, "r²SCAN": 5.24}], "agreement": {"margin": 0.03, "all methods": {"on_each_member's_sign": {"agree": 5, "disagree": 0}, "on_each_pair's_order": {"agree": 10, "disagree": 0}}, "DD-r²SCAN against HSE06": {"on_each_member's_sign": {"agree": 5, "disagree": 0}, "on_each_pair's_order": {"agree": 10, "disagree": 0}, "mean_difference": 0.548, "mean_absolute_difference_as_percent_of_the_mean_size": 13.0, "mean_absolute_difference_in_changes_between_members_as_percent_of_their_mean_size": 28.5}, "HISS against HSE06": {"on_each_member's_sign": {"agree": 5, "disagree": 0}, "on_each_pair's_order": {"agree": 10, "disagree": 0}, "mean_difference": 0.658, "mean_absolute_difference_as_percent_of_the_mean_size": 15.6, "mean_absolute_difference_in_changes_between_members_as_percent_of_their_mean_size": 13.7}, "r²SCAN against HSE06": {"on_each_member's_sign": {"agree": 5, "disagree": 0}, "on_each_pair's_order": {"agree": 10, "disagree": 0}, "mean_difference": -0.64, "mean_absolute_difference_as_percent_of_the_mean_size": 15.1, "mean_absolute_difference_in_changes_between_members_as_percent_of_their_mean_size": 13.8}}}, {"quantity": "the mean of the two charges' relaxation energies, in eV", "methods_and_checks": ["DFT, in supercells of 120 to 224 sites, with the screened hybrid HSE06, r²SCAN with 1/ε∞ of exact exchange (DD-r²SCAN), the middle-range hybrid HISS and plain r²SCAN. Each has its own band edges and its own curves, along the line between the two charges' minima. A small v is a vacancy. These missed their lab check: 20 in HSE06, mostly in GaN, were too large by 0.17 eV on average (53% of their mean), as an offset and not a factor, though changes within a host were good to 28%."], "members": [{"member": "Pt_Ga in zinc-blende GaP", "HSE06": 0.18, "DD-r²SCAN": 0.18, "HISS": 0.19, "r²SCAN": 0.16}, {"member": "Pt_Zr in monoclinic ZrO₂", "note": "-3 is never the stable charge. HSE06's, DD-r²SCAN's, HISS's and r²SCAN's rest on an extended curve.", "HSE06": 1.4, "DD-r²SCAN": 1.48, "HISS": 1.59, "r²SCAN": 1.26}, {"member": "Pt_Al in wurtzite AlN", "note": "Its own record has further notes.", "HSE06": 0.94, "HISS": 1.07, "r²SCAN": 0.9}, {"member": "Pt_Si in β-Si₃N₄", "note": "Its own record has further notes.", "HSE06": 1.16, "DD-r²SCAN": 1.2, "HISS": 1.22, "r²SCAN": 1.15}, {"member": "Pt_Al in α-Al₂O₃", "note": "-2 is never the stable charge.", "HSE06": 1.58, "DD-r²SCAN": 1.72, "HISS": 1.71, "r²SCAN": 1.56}]}, {"quantity": "the classical barrier to capturing an electron, in eV, where the level is in the gap and the curves give one under 2.5", "methods_and_checks": ["DFT, in supercells of 120 to 224 sites, with the screened hybrid HSE06, r²SCAN with 1/ε∞ of exact exchange (DD-r²SCAN), the middle-range hybrid HISS and plain r²SCAN. Each has its own band edges and its own curves, along the line between the two charges' minima. A small v is a vacancy. These missed their lab check: half of 16 in HSE06 were 0.12 to 2.3 eV where the measured activation energy is under 0.09, so a high one doesn't show that the real capture is slow."], "members": [{"member": "Pt_Ga in zinc-blende GaP", "HSE06": 0.0, "DD-r²SCAN": 0.01, "HISS": 0.0, "r²SCAN": 0.01}, {"member": "Pt_Zr in monoclinic ZrO₂", "note": "-3 is never the stable charge. DD-r²SCAN's rests on an extended curve."}, {"member": "Pt_Al in wurtzite AlN", "note": "Its own record has further notes.", "HSE06": 0.07, "r²SCAN": 0.03}, {"member": "Pt_Si in β-Si₃N₄", "note": "Its own record has further notes."}, {"member": "Pt_Al in α-Al₂O₃", "note": "-2 is never the stable charge.", "HSE06": 0.03, "r²SCAN": 0.02}]}]}